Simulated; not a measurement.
{"formula": "YPd2AgGa2", "space_group": "P-3m1", "property": "Bader charges", "method": {"name": "r²SCAN, with Bader's analysis of the density", "program": "our DFT code", "known_error": "In our tests on over 100 crystals, our DFT code's and VASP's mean charges of an element differed by 0.01 e in the median, and by about 0.3 e at most, in perchlorates, where our DFT code's match a calculation with all the electrons."}, "notes": ["A Bader charge is not an oxidation state: in a salt it's usually smaller, and in an alloy it also counts how the atoms share the space.", "Our own script averages the atoms' charges, and gives any maximum of the density on a bond between two like atoms of a non-metal or metalloid to those atoms.", "Electrons between the atoms, as in an electride, count as an atom's unless the density has a maximum there."], "values": {"mean_charges_e": {"Y": 1.79, "Pd": -0.95, "Ag": -0.15, "Ga": 0.13}, "mean_basin_volumes_Å3": {"Y": 15.5, "Pd": 21.3, "Ag": 17.0, "Ga": 16.1}}, "structure": {"cell": {"a": 4.396, "c": 6.41}, "sites": [["Y", "1a", 0, 0, 0], ["Pd", "2d", "1/3", "2/3", 0.2895], ["Ag", "1b", 0, 0, 0.5], ["Ga", "2d", "1/3", "2/3", 0.7086]], "relaxed_in": "r²SCAN", "starting_structure": "a calculated one from the Alexandria database"}, "ground_state": {"method": "r²SCAN", "program": "our DFT code", "energy_above_hull_meV_per_atom": 52, "magnetic_order": "none"}, "run_times": {"this_property": ["Our DFT code, r²SCAN single point with Bader charges (6 atoms, 972 k-points): 22 s on 4 vCPUs (AMD EPYC)."]}}